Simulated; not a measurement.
{"formula": "C14H18Cl2N2", "space_group": "C2", "property": "band gap under pressure", "method": {"name": "r²SCAN+rVV10, from cells of slightly less and more volume with the shape and atoms relaxed, at 0 K", "program": "dft", "known_error": "In our tests of r²SCAN on nine mostly stiff crystals without moments, the gap's dE/d ln V was on average 1.0 eV from the measured one and its dE/dP 7 meV per GPa, though a soft crystal's error per GPa can be many times that."}, "notes": ["Its molecules, chains or layers are only weakly bound to one another, so the modulus, and any slope per GPa, is rough.", "The remaining notes are on the crystal's structure and ground state.", "In a crystal of molecules, the gap in r²SCAN+rVV10 was typically 35 to 45% narrower than by G₀W₀ in our tests."], "caution": "Some of these results are doubtful; see the notes after them.", "values": {"gap_slope_with_pressure_meV_per_GPa": -242, "gap_slope_with_log_volume_eV": 3.71, "least_direct_gap_slope_with_log_volume_eV": 1.98, "hydrostatic_bulk_modulus_GPa": 15.4}, "structure": {"cell": {"a": 23.865, "b": 6.107, "c": 4.735, "beta": 101.58}, "sites": [["C", "4c", 0.0299, 0, 0.4765], ["C", "4c", 0.047, 0.8284, 0.3178], ["C", "4c", 0.0566, 0.3416, 0.7817], ["C", "4c", 0.0702, 0.1608, 0.5926], ["C", "4c", 0.1018, 0.8166, 0.2619], ["C", "4c", 0.1254, 0.1489, 0.5366], ["C", "4c", 0.1402, 0.9801, 0.3707], ["H", "4c", 0.0109, 0.3544, 0.7734], ["H", "4c", 0.0162, 0.7024, 0.2355], ["H", "4c", 0.0777, 0.3112, 1.0058], ["H", "4c", 0.0726, 0.4981, 0.719], ["H", "4c", 0.1148, 0.6832, 0.1388], ["H", "4c", 0.1566, 0.2734, 0.624], ["H", "4c", 0.2042, 0.8397, 0.1913], ["H", "4c", 0.2054, 0.1172, 0.1983], ["H", "4c", 0.2288, 0.974, 0.5003], ["N", "4c", 0.1975, 0.9767, 0.3082], ["Cl", "4c", 0.2131, 0.4715, 0.1205]], "relaxed_in": "r²SCAN+rVV10", "starting_structure": "a measured one from the Crystallography Open Database"}, "ground_state": {"method": "r²SCAN+rVV10", "program": "dft", "energy_above_hull_meV_per_atom": 131, "band_gap_eV": 4.06, "magnetic_order": "none"}, "notes_on_the_results": {"notes": ["With 2% less and more volume (steps of 0.02 in ln V), and the shape and atoms relaxed, the pressure changes by +0.33 and −0.28 GPa, which is a bulk modulus of 15.4 GPa. Each 1% of volume changes a by 0.03%, b by 0.15% and c by 0.75%, and the angles too.", "The r²SCAN+rVV10 gap changes by −75 meV when squeezed and by +73 meV when stretched, so dE/d ln V is 3.71 eV and dE/dP is −241.6 meV per GPa.", "The least direct gap changes by −40 meV when squeezed and by +40 meV when stretched, so its dE/d ln V is 1.98 eV and its dE/dP is −128.6 meV per GPa.", "Its elastic constants didn't settle whether the structure is mechanically stable, and these results are for it with its symmetry kept."]}, "run_times": {"this_property": ["r²SCAN+rVV10 relaxation in a fixed cell, 9 runs (36 atoms, 120 k-points): from 19 s (1 step) to 69 s (7 steps) on 16 vCPUs (Intel Xeon), summing to 6.4 min.", "r²SCAN+rVV10 single point with band energies, 3 runs (36 atoms, 25 k-points): from 12 s (bands at 30 k-points) to 14 s (bands at 33 k-points) on 16 vCPUs (Intel Xeon), summing to 39 s.", "Together these used 1.9 vCPU-hours."]}}